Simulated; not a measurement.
{"formula": "C14H13BrO4", "space_group": "P-1", "property": "orbital make-up of the electronic states", "method": {"name": "r²SCAN+rVV10, with Löwdin's projections of the states", "program": "our DFT code", "known_error": "In our tests on 61 crystals, our DFT code and VASP agreed within 0.05 eV on a centre and 1 point on a share nine times in ten, but another choice of orbitals often changes a share by 10 to 60% of itself, and typically moves a centre by 0.1 eV, or by 0.3 for an early metal's d and 0.7 for a metal's p."}, "notes": ["Our DFT code projects the states on free atoms' orbitals, made orthogonal by Löwdin's method, and our own script averages over energy, so counts and shares are approximate.", "A shell's centre is the mean energy of the middle 80% of its filled states, over all its element's atoms, and its marks are the means around their 10% and 90% points. Its count includes its share of the bonds, so a formally empty shell has one too.", "What a shell has below the lowest energy that is counted, as in the 2s bands of N, O and F, is left out, so its count can be short.", "Energies are from the valence-band top, and states are counted down to −12 eV. A shell may have gaps between its marks, so its centre is a mean and needn't be a level. Weight in a distant band can pull a mark far out, and the centre too.", "The shares of the highest filled and the lowest empty state are means over any states that are degenerate with them. Those within 0.3 eV can differ, since a flatter band nearby can outweigh that state.", "The rest of the states lies in shells that aren't named, such as most elements' outer s, or in no orbital, as between the atoms.", "These states are calculated without spin–orbit coupling, which would split Br 4p.", "The remaining notes are on the crystal's structure and ground state.", "In a crystal of molecules, the gap in r²SCAN+rVV10 was typically 35 to 45% narrower than by G₀W₀ in our tests."], "structure": {"cell": {"a": 7.776, "b": 7.864, "c": 11.927, "alpha": 81.09, "beta": 77.59, "gamma": 61.87}, "sites": [["C", "2i", 0.0243, 0.4111, 0.1373], ["C", "2i", 0.2106, 0.398, 0.1622], ["C", "2i", 0.2094, 0.5029, 0.2557], ["C", "2i", 0.2114, 0.4925, 0.3676], ["C", "2i", 0.2234, 0.5926, 0.142], ["C", "2i", 0.2248, 0.6337, 0.4266], ["C", "2i", 0.2365, 0.5992, 0.5441], ["C", "2i", 0.2282, 0.8026, 0.3701], ["C", "2i", 0.2548, 0.7268, 0.6034], ["C", "2i", 0.2473, 0.9307, 0.4281], ["C", "2i", 0.2614, 0.8904, 0.5443], ["C", "2i", 0.2639, 0.9318, 0.9329], ["C", "2i", 0.3214, 0.3961, 0.8421], ["C", "2i", 0.3923, 0.2123, 0.1347], ["H", "2i", 0.0923, 0.7145, 0.1159], ["H", "2i", 0.148, 0.8921, 0.9317], ["H", "2i", 0.2035, 0.3701, 0.4207], ["H", "2i", 0.2319, 0.4704, 0.5893], ["H", "2i", 0.2147, 0.8364, 0.2798], ["H", "2i", 0.2649, 0.6999, 0.6941], ["H", "2i", 0.2512, 0.0595, 0.383], ["H", "2i", 0.2544, 0.0507, 0.8701], ["H", "2i", 0.2581, 0.9712, 1.0177], ["H", "2i", 0.323, 0.5256, 0.8624], ["H", "2i", 0.3449, 0.2916, 0.9159], ["H", "2i", 0.3632, 0.5856, 0.0968], ["H", "2i", 0.4332, 0.3296, 0.7688], ["O", "2i", 0.0178, 0.3093, 0.0736], ["O", "2i", 0.1349, 0.4432, 0.81], ["O", "2i", 0.3938, 0.056, 0.1483], ["O", "2i", 0.4469, 0.7605, 0.9029], ["Br", "2i", 0.288, 0.0637, 0.6255]], "relaxed_in": "r²SCAN+rVV10", "starting_structure": "a measured one from the Crystallography Open Database"}, "values": {"filled_shells": {"C 2p": {"electrons_per_atom": 2.7, "centre_eV": -5.1, "lower_mark_eV": -9.3, "upper_mark_eV": -1.4}, "H 1s": {"electrons_per_atom": 0.7, "centre_eV": -5.83, "lower_mark_eV": -9.9, "upper_mark_eV": -2.9}, "O 2p": {"electrons_per_atom": 4.4, "centre_eV": -4.27, "lower_mark_eV": -7.9, "upper_mark_eV": -1.5}, "Br 4p": {"electrons_per_atom": 5.0, "centre_eV": -2.42, "lower_mark_eV": -5.6, "upper_mark_eV": -1.0}}, "shares_within_0.3_eV_of_the_valence_band_top_percent": {"C 2p": 77, "Br 4p": 16, "O 2p": 4, "H 1s": 2, "the rest": 1}, "shares_within_0.3_eV_of_the_conduction_band_bottom_percent": {"C 2p": 84, "H 1s": 4, "O 2p": 4, "Br 4p": 2, "the rest": 6}, "shares_of_the_highest_filled_state_percent": {"C 2p": 79, "Br 4p": 14, "O 2p": 4, "H 1s": 2, "the rest": 1}, "shares_of_the_lowest_empty_state_percent": {"C 2p": 83, "H 1s": 5, "O 2p": 4, "Br 4p": 2, "the rest": 6}}, "ground_state": {"method": "r²SCAN+rVV10", "program": "our DFT code", "energy_above_hull_meV_per_atom": 273, "magnetic_order": "none"}, "notes_on_the_results": {"notes": ["The remaining notes are on the crystal's structure and ground state.", "Its volume ends 7% smaller than in the measured structure from which it began. The calculation leaves out thermal and zero-point expansion."]}, "run_times": {"this_property": ["Our DFT code, r²SCAN+rVV10 single point with density of states (64 atoms, 48 k-points, 320-point k-mesh for the density of states): 1.9 min on 16 vCPUs (AMD EPYC)."]}}